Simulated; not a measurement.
{"formula": "K2O", "space_group": "Fm-3m", "property": "relaxed structure and ground state", "method": {"name": "r²SCAN", "program": "dft", "in_general": "The crystal is relaxed with density functional theory in a plane-wave PAW code, using r²SCAN, a meta-GGA functional, with spin. DFT starts from a learned potential's guess (PET-MAD or PET-OMat) where that lies near the starting structure, and from the starting structure too where the guess goes far. A few collinear magnetic orders are tried wherever a moment survives, and the relaxation keeps the starting symmetry unless such an order lowers it. All this is at 0 K, for perfectly ordered crystals, without zero-point energy, spin–orbit coupling, a Hubbard U or long-range dispersion forces."}, "structure": {"cell": {"a": 6.363}, "sites": [["K", "8c", 0.25, 0.25, 0.25], ["O", "4a", 0, 0, 0]], "relaxed_in": "r²SCAN", "starting_structure": "a measured one from the Crystallography Open Database", "before_relaxation": {"space_group": "Fm-3m", "cell": {"a": 6.436}, "sites": [["K", "8c", 0.25, 0.25, 0.25], ["O", "4a", 0, 0, 0]]}}, "values": {"volume_Å3_per_atom": 21.47, "density_g_per_cm3": 2.43, "formation_energy_eV_per_atom": -1.167, "cohesive_energy_eV_per_atom": 2.68, "band_gap_eV": 2.25, "least_direct_gap_eV": 2.77, "magnetic_order": "none"}, "measured": ["Measured at an unlisted temperature: a = 6.436 Å (Zintl et al., Zeitschrift für Elektrochemie und angewandte physikalische Chemie 40, 588, 1934; COD 1010878). Cells that old were often given in kX units, and so may be 0.2% too short. The relaxed volume is 3.4% smaller."], "notes_on_the_results": {"notes": ["Relaxed K₂O: space group Fm-3m, 3 atoms in the primitive cell, 21.47 Å³ per atom, 2.43 g/cm³", "Neighbours: K has 4 O at 2.76 Å [KO₄ tetrahedron]. O has 8 K at 2.76 Å [OK₈ cube]. The shortest K–K distance is 3.18 Å.", "Formation energy: −1.167 eV per atom, from bcc K (space group Im-3m) and O₂ molecules.", "Cohesive energy: 2.68 eV per atom, from free atoms. The elements' own are K 0.85, O 2.84.", "Magnetism: no moments survive from a start with parallel spins.", "Band gap (r²SCAN): 2.25 eV, indirect, from X to Γ. The least direct gap is 2.77 eV, at Γ."]}, "run_times": {"this_calculation": ["r²SCAN single point, 2 runs (3 atoms): 4 s (5×5×5 k-mesh, spin-polarised) and 5 s (9×9×9 k-mesh) on 4 vCPUs (AMD EPYC).", "r²SCAN relaxation (3 atoms, 5×5×5 k-mesh, 2 steps): 5 s on 4 vCPUs (AMD EPYC).", "r²SCAN single point with band energies, 3 runs (3 atoms, 5×5×5 k-mesh): from 4 s (bands at 48 k-points) to 5 s (bands at 15 k-points) on 4 vCPUs (AMD EPYC), summing to 13 s.", "Together these used 1.8 vCPU-minutes."]}}